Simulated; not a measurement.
{"formula": "RbAu5", "space_group": "P6/mmm", "property": "electric field gradients and quadrupole couplings", "method": {"name": "r²SCAN", "program": "dft", "known_error": "These runs use's own PAW data, which differ from the ground state's."}, "notes": ["The gradients are for atoms at rest. Vzz is the tensor's principal value of largest size. A coupling is the size of eQVzz/h, for the isotope's tabulated quadrupole moment Q (Stone, IAEA, INDC(NDS)-0833, 2021). A site's number counts its element's sites in the structure's order.", "Spin–orbit coupling is left out, which can move the gradients at and beside Au. In our tests it moved some heavy elements' by next to nothing, and Bi's in Bi₂Se₃ by over half."], "caution": "Some of these results are doubtful; see the notes after them.", "values": {"sites": {"Rb": {"Vzz_1e21_V_per_m2": 4.53, "asymmetry": 0.0, "isotope": "87Rb", "quadrupole_coupling_size_MHz": 14.6, "highest_NQR_line_MHz": 7.31}, "Au1": {"Vzz_1e21_V_per_m2": -25.2, "asymmetry": 0.0, "Vzz_axis": "along c", "isotope": "197Au", "quadrupole_coupling_size_MHz": 333, "highest_NQR_line_MHz": 166}, "Au2": {"Vzz_1e21_V_per_m2": 24.6, "asymmetry": 0.6, "Vzz_axis": "at right angles to c", "isotope": "197Au", "quadrupole_coupling_size_MHz": 326, "highest_NQR_line_MHz": 173}}}, "structure": {"cell": {"a": 5.843, "c": 4.461}, "sites": [["Rb", "1a", 0, 0, 0], ["Au", "2c", "1/3", "2/3", 0], ["Au", "3g", 0.5, 0, 0.5]], "relaxed_in": "r²SCAN", "starting_structure": "a measured one from the Crystallography Open Database"}, "ground_state": {"method": "r²SCAN", "program": "dft", "energy_above_hull_meV_per_atom": 0, "magnetic_order": "none"}, "notes_on_the_results": {"notes": ["By Löwdin's projections in the DFT code, Au1's d orbitals hold 9.80 electrons, and dxy + dx²−y² − (dxz + dyz)/2 − dz² is +0.07, with z along the axis of Vzz; Au2's d orbitals hold 9.78 electrons, and dxy + dx²−y² − (dxz + dyz)/2 − dz² is −0.06, with z along the axis of Vzz. These counts move charge from anions to cations, so they compare only between sites with like neighbours, and to about 0.03 electron. A positive imbalance makes Vzz more positive, but uneven p orbitals, which aren't counted, often outweigh it.", "The gradient at Au1 and Au2 is less sure than the known error says. Those of linear gold(I) were 11 to 38% too small, and those of square-planar gold(III) up to 1.9 mm/s off, most of all where the measured one is near zero.", "At Rb, a coarser mesh of k-points may change the gradient by up to a quarter, or by 0.04 × 10²¹ V/m² where it is small."]}, "run_times": {"this_property": ["r²SCAN single point with electric field gradients (6 atoms, 3,528 k-points): 80 s on 4 vCPUs (Intel Xeon).", "r²SCAN single point with electric field gradients on a coarser k-mesh as a check (6 atoms, 1,694 k-points): 15 s on 4 vCPUs (Intel Xeon).", "r²SCAN single point (6 atoms, 891 k-points): 13 s on 4 vCPUs (AMD EPYC).", "Together these used 7.2 vCPU-minutes."]}}